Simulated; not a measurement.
{"formula": "Ba3SrSb2O9", "space_group": "P-1", "property": "point defect", "of": {"defect": "K on Ba's site", "site": ["Ba", "2i", 0.3567, 0.6781, 0.5976]}, "method": {"name": "r²SCAN supercell at one k-point, searched from several starting structures in PBEsol, corrected for its size, and set against HSE06's band edges", "program": "VASP 6.6.1, with our DFT code for the band edges and the permittivity, and pydefect 0.10.1 for the correction", "known_error": "Twenty-four acceptors' levels were 0.26 eV from measured ones on average, and mostly too deep, and localised holes were up to 0.8 eV too deep; formation energies were 0.5 eV off for Schottky and Frenkel pairs, nearly all in halides, and a like calculation of neutral oxygen vacancies was 0.8 eV off."}, "notes": ["Charges from +1 to −1 were calculated, in a supercell of 90 atoms whose images lie 10.6 Å apart. There, at one mean-value k-point, away from Γ, VASP relaxed twelve defect structures with PBEsol, and then, with r²SCAN, the best at each charge that the defect held. A relaxation stops, often at its first step in the second functional, once it is predicted to gain under 4 meV more in the first or 8 meV in the second, and that gain is counted. One that runs out of steps may have up to 50 meV left. The size correction (after Kumagai and Oba) uses a static permittivity of 16 to 28 by axis. Of three sites it is on the one that is lowest at a charge of −1, by 0.01 and 0.14 eV in PBEsol. Its other charges were started only there, and on another site its levels may differ.", "The remaining notes are on the crystal's structure and ground state.", "The gap in r²SCAN is typically 20 to 30% too narrow, by our tests."], "caution": "Some of these results are doubtful; see the notes after them.", "values": {"host_band_gap_eV": 5.12, "stable_charges": [0, -1], "further_charges_may_be_stable": true, "transition_levels": [{"charges": "0/-1", "above_valence_band_eV": 1.19, "below_conduction_band_eV": 3.93, "kind": "hole localised at the defect"}], "formation_energy_with_fermi_level_at_valence_band_top_eV": {"+1": 1.23, "0": 1.15, "-1": 2.35}, "formation_energy_with_fermi_level_in_mid_gap_eV": -0.22, "growth_for_these_energies": {"favours_the_defect": "most", "chemical_potentials_from_elements_at_0_K_eV": {"K": -1.93, "Ba": -5.13}, "in_equilibrium_with": ["O₂ gas at 1000 K and 1 bar", "solid Sr₂Sb₂O₇ from the Materials Project", "solid KBaSbO₄ (structure by analogy)", "solid KSr₂SbO₅ (structure by analogy)"]}, "unpaired_electrons": {"0": 1, "-1": 0}, "capture_of_a_carrier": {"charge_before": 0, "captures": "electron", "zero_phonon_line_eV": 3.93, "relaxation_energy_eV": 1.61, "mean_phonon_energy_meV": 52, "huang_rhys_factor": null, "classical_barrier_to_nonradiative_capture_eV": 0.83, "emission_peak_if_radiative_eV": 2.32, "emission_width_at_300_K_eV": 0.78}}, "structure": {"cell": {"a": 6.114, "b": 6.118, "c": 15.173, "alpha": 90.17, "beta": 91.99, "gamma": 119.79}, "sites": [["Ba", "2i", 0.0115, 1.005, 0.2498], ["Ba", "2i", 0.3087, 0.6465, 0.9067], ["Ba", "2i", 0.3567, 0.6781, 0.5976], ["Sr", "1a", 0, 0, 0], ["Sr", "1b", 0, 0, 0.5], ["Sb", "2i", 0.3087, 0.6493, 0.344], ["Sb", "2i", 0.3591, 0.6874, 0.1562], ["O", "2i", 0.0542, 0.5641, 0.2346], ["O", "2i", 0.0815, 0.327, 0.3939], ["O", "2i", 0.1761, 0.8421, 0.3981], ["O", "2i", 0.1774, 0.3999, 0.0767], ["O", "2i", 0.2756, 0.908, 0.0906], ["O", "2i", 0.3131, 0.1996, 0.891], ["O", "2i", 0.4151, 0.2602, 0.5713], ["O", "2i", 0.4378, 0.486, 0.2544], ["O", "2i", 0.5151, 0.9468, 0.2612]], "relaxed_in": "r²SCAN", "starting_structure": "a measured one from the Crystallography Open Database"}, "ground_state": {"method": "r²SCAN", "program": "our DFT code", "energy_above_hull_meV_per_atom": 0, "magnetic_order": "none"}, "notes_on_the_results": {"notes": ["Aligned by the mean electrostatic potential, HSE06's valence-band top lies 0.80 eV below r²SCAN's, and its conduction-band bottom 0.24 eV above r²SCAN's, whose gap is 4.09 eV with the supercell's settings. These values leave out spin–orbit coupling, which hardly changes the ground state's gap. Unless it is said below, a deep level stays put while those edges move, so its depth changes by that edge's shift.", "At the level (0/−1) the hole is localised on a pair of O that were 2.61 Å apart. Its energy is taken from the orbital that it empties, in the distorted cell with that orbital filled, since r²SCAN would spread it out, and moves with the valence-band top from r²SCAN to HSE06. It isn't known whether the defect can turn positive, since no starting structure put a second hole into the first one's distortion.", "At a charge of −1, it has 7 O at 2.79 to 3.30 Å, where Ba had 7 O at 2.67 to 3.23 Å. At a charge of 0 the defect has the localised hole. It is shared by two O, which close from 2.61 to 2.28 Å and hold 49% and 43% of its orbital.", "At a charge of +1 it or the atoms near it can rearrange, but the best such structure that was found misses being stable by 0.07 eV where it comes nearest: it has 8 O at 2.65 to 3.09 Å, where Ba had 7 O at 2.67 to 3.23 Å, and lies 0.3 Å off the site, and 2 O atoms have moved 0.7 to 1.0 Å off their sites, and two O have formed a bond of 1.53 Å.", "At a charge of 0 the defect can capture an electron from the conduction-band bottom, which frees 3.93 eV. The atoms then move, by 7.5 amu^½ Å in mass-weighted distance, and give 1.61 eV to phonons, so the emission peaks at 2.32 eV. Of that relaxation, 0.39 eV is the correction for the cell's size, mostly for the ions' polarisation beyond it. The motion and its forces are only those within the cell. By the forces that set off that motion, the phonons' mean energy is 52 meV, and so the Huang–Rhys factor is 31. That makes the band 0.68 eV wide at half its height in the cold, and 0.78 eV at 300 K. The two states' parabolas cross 0.83 eV up, which is the classical barrier to capture without light. Any error in HSE06's gap passes into these energies. Stiff modes rule the phonons' mean energy, and far softer ones the atoms' motion, so that Huang–Rhys factor can't be trusted. The electron is taken from its band's edge, though by this method it first traps itself in this crystal, by 0.75 eV, which would lower the zero-phonon line by as much. In our tests in GaN, this method's emission peaks were 0.15 to 0.9 eV too low.", "By this method a hole also traps itself in the perfect crystal, by 0.89 eV, so no more than the rest of its depth binds it to the defect.", "O₂ is taken as no richer than at 1000 K and 1 bar, and all else is at 0 K. With the Fermi level less than 2.78 eV below the conduction-band bottom its energy is below zero, so it would form until it had pushed the Fermi level back.", "Only the nearest neighbours are listed, so longer bonds may be left out. HSE06 often makes so wide a gap too narrow, by a few tenths of an eV or, in the widest, by over 2 eV, so levels may lie further from one edge or both than is given, and one just inside the true gap may be missed. The edges' error also passes into the formation energies of charged states, and of those with a shallow or localised carrier."]}, "run_times": {"this_property": ["Our DFT code, r²SCAN single point (30 atoms, 24 k-points): 8 s on 16 vCPUs (Intel Xeon).", "Our DFT code, HSE06 single point with band energies (30 atoms, 12 k-points, bands at 4 k-points): 5.0 min on 16 vCPUs (Intel Xeon).", "Our DFT code, r²SCAN single point with band energies (30 atoms, 50 k-points, bands at 4 k-points): 22 s on 16 vCPUs (Intel Xeon).", "Our DFT code, r²SCAN DFPT Γ-point phonons, permittivity and Born charges with their ground state (30 atoms, 24 k-points, further k-points of its own for the field's response): 2.7 min on 16 vCPUs (AMD EPYC).", "pydefect, finite-size charge corrections, 21 runs: 2 to 3 s each on 4 vCPUs, summing to 53 s.", "Its runs, timed or not, include those on the perfect crystal, and any on an element, but not those behind its hull of competing phases."]}}